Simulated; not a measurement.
{"title": "The resistivity that dilute P adds to TiSi", "method": "Plane-wave PAW DFT in our DFT code, at 570 eV with a Fermi–Dirac smearing of 0.1 eV. In a small cell of 64 sites, r²SCAN relaxed each defect from one or more shaken starts with no symmetry, and the lowest end was searched for lower electronic and magnetic states in each functional but LAK, which is run without spin, and only where r²SCAN finds no moment. A moment that gains under 0.01 eV is dropped. That form, and up to two within 0.2 eV of it, were then relaxed with their symmetry held in a large cell of 192 sites at the crystal's own lattice, which chose between them. The resistivity is that of a lone defect in the infinite metal, to all orders in the large cell's self-consistent potential (on 3×3×3 k-points), and is averaged over its equivalent sites and orientations. One at.% is one defect for each 100 of the crystal's atoms. At the Ti site, a separate search in that small cell began with the guest in holes beside the empty site, or in the place of an unlike neighbour that had moved onto it. A few of its lowest new ends were further starts, and were ranked in the large cell too. One is taken if it's lower by about 0.02 eV or more. At the Ti site, that search had one more start, which was modelled on the lowest form of a wider search of ours, in which learned potentials proposed forms and VASP relaxed them. At the Ti site, a lower form of another sort, with the guest well off that site or a host atom off its own, is given separately, as a pair. Its gain is from the final runs, while the energies of the next lowest ends are the relaxations', so the two can differ. PBEsol, RPBE and LAK take the same structure, scaled to their own volume of the crystal. It's the cold, dilute limit, with no phonons, clusters or Kondo effect, and with no spin–orbit coupling unless that is named.", "our tests": "In our r²SCAN tests on about ten symmetric defects in six good metals, a denser mesh or a smearing of 0.04 eV changed the resistivity by at most 2%, and a cell of half the size by at most 4% (or 5% for one very weak scatterer). On 28 impurities' places, about twice as many fresh starts of the same kinds found nothing lower by more than about 0.01 eV, but other kinds of start often did. The functionals' spread is no bound on the error. Every guest between the sites also had a separate search, which began with it in a host atom's place. That found a lower form for about one in twelve, all in compounds, and their records give that form or tell of it. About half of all the guests between the sites also had a wider search in VASP, which led to a form lower than ours for about 4% of them, so some of the rest probably have one too. Where H, B, C, N, O, F, P, S, Cl or Ar stands for a host atom, it was also searched from farther off that site. That found a lower form or pair at about one site in five, as their records say. Other guests had that search only in a few roomy hosts. About 600 of the searched sites also had a wider search in VASP, which led to a still lower form or pair at about 4% of them, so some of the rest probably have one too.", "lab check": "This method passed its lab check on elemental metals. The main method differed from the measured residual resistivities of 67 solutes and vacancies, in 12 elemental metals, by 30% on average, where our limit for passing is 35%. The 6 vacancies were off by a factor of 1.6 on average (5 too high), and the 12 solutes in cobalt by a factor of 1.6 on average (11 too low). The worst was a magnetic solute, too low by a factor of 4.9 in r²SCAN, but within a quarter in three other functionals. The main method differed from 6 less certain values, among them Ru's only two, by a factor of 2.3 on average. We found no measurement for Rh, Ir or a compound.", "host": {"formula": "TiSi", "structure": "FeB type", "space group": "Pnma (62)", "a, b and c in r²SCAN, Å": [6.508, 3.631, 4.991]}, "defects": [{"defect": "P between the sites", "the added resistivity in the dilute limit, in µΩ·cm per at.%, as a mean over directions": {"r²SCAN": 108.0, "PBEsol": 101.0, "RPBE": 106.0, "LAK": 112.0}, "the methods' range, as % of their mean": 10, "that resistivity along each axis, in r²SCAN": {"a": 110.0, "b": 112.0, "c": 102.0}, "that resistivity from the small cell, in r²SCAN": {"relaxed": 108.0}, "the relaxed defect, in r²SCAN": {"nearest atoms' distances from it, Å (and those of their sites in the perfect crystal)": ["1 Ti at 2.27 (1.98)", "1 Ti at 2.27 (2.01)", "2 Ti at 2.31 (2.08)", "1 Si at 2.42 (2.37)", "2 Si at 2.42 (2.38)", "1 Si at 2.43 (2.39)"], "largest move of a host atom, Å": 0.3, "swelling of the crystal at a fixed number of sites, Å³, from the stress": 17.0, "Bader charge, e": -1.63, "host atoms' median Bader charges, e": {"Ti": 1.26, "Si": -1.26}}, "search": {"starts": 4, "of which ended in this form": 3, "next lowest ends, in r²SCAN": [{"eV higher, in the large cell": 0.1, "nearest atoms": {"Si": 2, "Ti": 4}, "shortest distance, Å": 2.21}]}, "doubts": ["Some of these results are doubtful; see the notes after them."], "notes_on_the_results": {"doubts": ["Defects add very much in this crystal, as they do in semimetals. The value is only the slope at vanishing concentration, with the pure, cold crystal's Fermi level. A whole at.% would shift and blur the bands, and may add far less, as it may at room temperature."]}}, {"defect": "P bound to a vacancy on the Ti site", "the added resistivity in the dilute limit, in µΩ·cm per at.%, as a mean over directions": {"r²SCAN": 42.7, "PBEsol": 41.6, "RPBE": 41.6, "LAK": 42.6}, "the methods' range, as % of their mean": 3, "that resistivity along each axis, in r²SCAN": {"a": 45.9, "b": 41.3, "c": 40.8}, "that resistivity from the small cell, in r²SCAN": {"relaxed": 42.2, "with the host's atoms left on their sites": 41.8}, "the relaxed defect, in r²SCAN": {"nearest atoms' distances from it, Å (and those of their sites in the perfect crystal)": ["1 Si at 2.28 (2.14)", "2 Si at 2.36 (2.36)", "2 Ti at 2.50 (2.51)", "1 Ti at 2.77 (2.80)"], "largest move of a host atom, Å": 0.14, "distance from the site's middle, Å": 0.92, "swelling of the crystal at a fixed number of sites, Å³, from the stress": 5.0, "Bader charge, e": -1.32, "host atoms' median Bader charges, e": {"Ti": 1.26, "Si": -1.26}}, "search": {"starts": 2, "of which ended in this form": 1, "next lowest ends, in r²SCAN": [{"eV higher, in the small cell": 0.27, "nearest atoms": {"Si": 3, "Ti": 3}, "shortest distance, Å": 2.28}]}, "doubts": ["Some of these results are doubtful; see the notes after them."], "notes_on_the_results": {"doubts": ["Defects add very much in this crystal, as they do in semimetals. The value is only the slope at vanishing concentration, with the pure, cold crystal's Fermi level. A whole at.% would shift and blur the bands, and may add far less, as it may at room temperature.", "In r²SCAN it's only metastable, since the same atoms are 0.11 eV lower as a pair: P on one of Si's sites, near Si on the Ti site."]}}, {"defect": "P on the Si site", "the added resistivity in the dilute limit, in µΩ·cm per at.%, as a mean over directions": {"r²SCAN": 4.2, "PBEsol": 3.98, "RPBE": 4.18, "LAK": 4.4}, "the methods' range, as % of their mean": 10, "that resistivity along each axis, in r²SCAN": {"a": 4.34, "b": 4.22, "c": 4.04}, "that resistivity from the small cell, in r²SCAN": {"relaxed": 5.01, "with the host's atoms left on their sites": 4.35}, "the relaxed defect, in r²SCAN": {"nearest atoms' distances from it, Å (and those of their sites in the perfect crystal)": ["2 Si at 2.42 (2.39)", "1 Ti at 2.53 (2.56)", "2 Ti at 2.53 (2.57)", "2 Ti at 2.54 (2.58)", "1 Ti at 2.68 (2.71)", "1 Ti at 2.73 (2.76)"], "largest move of a host atom, Å": 0.04, "swelling of the crystal at a fixed number of sites, Å³, from the stress": -2.5, "Bader charge, e": -1.78, "host atoms' median Bader charges, e": {"Ti": 1.26, "Si": -1.26}}, "search": {"starts": 2, "of which ended in this form": 2}, "doubts": ["Some of these results are doubtful; see the notes after them."], "notes_on_the_results": {"doubts": ["Defects add very much in this crystal, as they do in semimetals. The value is only the slope at vanishing concentration, with the pure, cold crystal's Fermi level. A whole at.% would shift and blur the bands, and may add far less, as it may at room temperature.", "The small cell's value is 19% higher, so the large one's may not have converged.", "In r²SCAN, PBEsol, RPBE and LAK the program warns that the defect's disturbance fills the supercell."]}}], "lower pairs": [{"defect": "P on one of Si's sites, near Si on the Ti site", "the added resistivity in the dilute limit, in µΩ·cm per at.%, as a mean over directions": {"r²SCAN": 77.2, "PBEsol": 72.2, "RPBE": 67.6, "LAK": 77.1}, "the methods' range, as % of their mean": 13, "its energy less that of P bound to a vacancy on the Ti site, which has the same atoms, eV": {"r²SCAN": -0.11, "PBEsol": -0.26, "RPBE": -0.1}, "that resistivity along each axis, in r²SCAN": {"a": 82.8, "b": 72.5, "c": 76.4}, "that resistivity from the small cell, in r²SCAN": {"relaxed": 77.2}, "the relaxed defect, in r²SCAN": {"nearest atoms' distances from it, Å (and those of their sites in the perfect crystal)": ["2 Si at 2.41 (2.41)", "1 Ti at 2.49 (2.53)", "2 Ti at 2.51 (2.53)", "2 Ti at 2.54 (2.60)", "1 Ti at 2.68 (2.71)"], "largest move of a host atom, Å": 3.12, "distance from the site's middle, Å": 2.82, "its distance from the nearest site, which is Si's, Å": 0.06, "host atoms that moved over 1 Å": ["Si by 3.12 Å, to 0.63 Å from the nearest site, which is Ti's"], "swelling of the crystal at a fixed number of sites, Å³, from the stress": 0.6, "Bader charge, e": -1.73, "host atoms' median Bader charges, e": {"Ti": 1.26, "Si": -1.26}}, "search": {"starts": 4, "of which ended in this form": 1, "next lowest ends, in r²SCAN": [{"eV higher, in the large cell": 0.06, "nearest atoms": {"Si": 2, "Ti": 6}, "shortest distance, Å": 2.4}, {"eV higher, in the large cell": 0.13, "nearest atoms": {"Si": 3, "Ti": 3}, "shortest distance, Å": 2.28}]}, "doubts": ["Some of these results are doubtful; see the notes after them."], "notes_on_the_results": {"doubts": ["Defects add very much in this crystal, as they do in semimetals. The value is only the slope at vanishing concentration, with the pure, cold crystal's Fermi level. A whole at.% would shift and blur the bands, and may add far less, as it may at room temperature."]}}], "where it sits": {"about": "Each place's energy over the lowest one's, in eV, with any host atom that it replaces returned to the crystal. Vibrations are left out, and this doesn't say how much dissolves. Those of the lower pairs that have a displaced host atom are left out of all this, and can be the lowest near a bound. The energies depend on the host's chemical potentials, and are given at the two outer bounds, where one of its own point defects costs nothing. A compound that forms a second phase first can stop an eV or more short of either. A functional is left out if those defects lack it, or if in it they would form by themselves. A place that is lowest at both bounds is lowest at any composition, and otherwise these don't settle it.", "at the bound that is rich in Ti": {"between the sites": {"r²SCAN": 5.63, "PBEsol": 5.43, "RPBE": 5.15}, "bound to a vacancy on the Ti site": {"r²SCAN": 6.99, "PBEsol": 6.83, "RPBE": 6.37}, "on the Si site": {"r²SCAN": 0.0, "PBEsol": 0.0, "RPBE": 0.0}}, "at the bound that is rich in Si": {"between the sites": {"r²SCAN": 2.15, "PBEsol": 2.1, "RPBE": 1.97}, "bound to a vacancy on the Ti site": {"r²SCAN": 0.0, "PBEsol": 0.16, "RPBE": 0.0}, "on the Si site": {"r²SCAN": 0.03, "PBEsol": 0.0, "RPBE": 0.02}}, "halfway between those": {"between the sites": {"r²SCAN": 3.88, "PBEsol": 3.76, "RPBE": 3.55}, "bound to a vacancy on the Ti site": {"r²SCAN": 3.48, "PBEsol": 3.49, "RPBE": 3.18}, "on the Si site": {"r²SCAN": 0.0, "PBEsol": 0.0, "RPBE": 0.0}}}, "series": ["The resistivity of P between the sites in conductors for wiring (those whose own defects typically add over 60 µΩ·cm per at.%)", "The resistivity of foreign atoms between the sites of TiSi", "The resistivity of P in place of an atom in conductors for wiring (those whose own defects typically add over 60 µΩ·cm per at.%)", "The resistivity of foreign atoms on the Ti site of TiSi", "The resistivity of foreign atoms on the Si site of TiSi", "The resistivity of P paired with a vacancy or a displaced atom in conductors for wiring (those whose own defects typically add over 60 µΩ·cm per at.%)"], "structures, in r²SCAN": {"crystal": {"primitive vectors, Å": [[0.0, 3.6313, 0.0], [0.0, 0.0, 4.9906], [6.5078, 0.0, 0.0]], "atoms, Å": ["Ti 4.3989 0.9078 1.8552", "Ti 2.1089 2.7234 3.1354", "Ti 5.3628 2.7234 4.3505", "Ti 1.145 0.9078 0.6401", "Si 3.5399 0.9078 4.2686", "Si 2.9679 2.7234 0.722", "Si 6.2218 2.7234 1.7733", "Si 0.286 0.9078 3.2173"], "supercell, in primitive vectors": [[-3, 2, 0], [3, 2, 0], [0, -2, -2]]}, "P between the sites": {"place in the crystal, Å": [5.664, 0.908, 0.334], "nearest atoms, from there": ["P 0 0 0", "Ti -1.523 0 1.68", "Ti 2.253 0 0.283", "Ti -0.35 -2.045 -1.024", "Ti -0.35 2.045 -1.024", "Si 0.566 1.829 1.476", "Si 0.566 -1.829 1.476", "Si -2.171 0 -1.069", "Si 1.137 0 -2.152", "Si 1.139 0 2.919", "Si -2.761 1.862 0.384", "Si -2.761 -1.862 0.384", "Ti -1.25 0 -3.467", "Si 0.568 -1.835 -3.561", "Si 0.568 1.835 -3.561", "Ti 2.981 -1.804 -2.184", "Ti 2.981 1.804 -2.184", "Ti -1.279 3.635 1.52", "Ti -1.279 -3.635 1.52", "Ti 2.01 -3.634 0.304", "Ti 2.01 3.634 0.304", "Si 3.896 -1.858 0.371", "Si 3.896 1.858 0.371", "Ti -0.317 1.804 4.006", "Ti -0.317 -1.804 4.006", "Si 1.186 -3.675 -2.133", "Si 1.186 3.675 -2.133"]}, "P bound to a vacancy on the Ti site": {"place in the crystal, Å": [4.399, 0.908, 1.855], "nearest atoms, from there": ["P -0.882 0 0.269", "Si 1.714 1.774 -0.08", "Si 1.714 -1.774 -0.08", "Si -1.333 1.84 -1.144", "Si -1.333 -1.84 -1.144", "Si -0.859 0 2.549", "Si 2.352 0 1.36", "Si -0.819 0 -2.603", "Ti -2.302 1.789 1.293", "Ti -2.302 -1.789 1.293", "Ti 0.968 1.832 2.521", "Ti 0.968 -1.832 2.521", "Ti 0.963 -1.863 -2.531", "Ti 0.963 1.863 -2.531", "Ti -3.236 0 -1.196", "Ti 3.255 0 -1.21", "Ti 0.012 3.694 -0.021", "Ti 0.012 -3.694 -0.021", "Si 2.381 0 -3.615", "Si -4.168 0 1.386", "Si -0.861 3.625 2.396", "Si -0.861 -3.625 2.396", "Si 2.393 -3.614 1.328", "Si 2.393 3.614 1.328", "Si -1.444 -1.837 3.889", "Si -1.444 1.837 3.889"]}, "P on the Si site": {"place in the crystal, Å": [3.54, 0.908, 4.269], "nearest atoms, from there": ["P 0.007 0 0.004", "Si -0.583 -1.836 1.459", "Si -0.583 1.836 1.459", "Ti 0.846 0 -2.378", "Ti 1.798 1.785 0.077", "Ti 1.798 -1.785 0.077", "Ti -1.416 1.784 -1.117", "Ti -1.416 -1.784 -1.117", "Ti 0.851 0 2.545", "Ti -2.367 0 1.344", "Si 3.271 0 -1.057", "Si -3.274 0 -1.057", "Si -0.001 3.629 0", "Si -0.001 -3.629 0", "Si -0.572 1.814 -3.539", "Si -0.572 -1.814 -3.539", "Si 2.676 1.811 -2.495", "Si 2.676 -1.811 -2.495", "Si 2.68 -1.815 2.489", "Si 2.68 1.815 2.489", "Ti 4.113 0 1.359", "Ti -2.396 0 -3.625", "Ti 0.857 3.63 -2.412", "Ti 0.857 -3.63 -2.412", "Ti -1.43 -1.815 3.857", "Ti -1.43 1.815 3.857"]}, "P on one of Si's sites, near Si on the Ti site": {"place of the site that lost its atom, Å": [4.399, 0.908, 1.855], "nearest atoms, from there": ["Si -0.547 0 0.313", "Si 1.694 1.745 -0.094", "Si 1.694 -1.745 -0.094", "Si -1.358 1.835 -1.123", "Si -1.358 -1.835 -1.123", "Si -0.838 0 -2.585", "Si -0.951 0 2.579", "P 2.457 0 1.378", "Ti 0.945 1.742 2.444", "Ti 0.945 -1.742 2.444", "Ti -2.298 1.8 1.29", "Ti -2.298 -1.8 1.29", "Ti 0.963 -1.853 -2.523", "Ti 0.963 1.853 -2.523", "Ti -3.233 0 -1.194", "Ti 3.278 0 -1.178", "Ti 0.008 3.694 -0.02", "Ti 0.008 -3.694 -0.02", "Si 2.398 0 -3.604", "Si -4.142 0 1.376", "Si -0.851 3.618 2.4", "Si -0.851 -3.618 2.4", "Si 2.38 -3.593 1.327", "Si 2.38 3.593 1.327", "Si -1.458 -1.851 3.898", "Si -1.458 1.851 3.898", "Ti 4.217 -1.789 1.283", "Ti 4.217 1.789 1.283", "Ti 3.259 0 3.738", "Si 5.69 0 2.421"]}}, "run_times": ["r²SCAN relaxation of the perfect crystal in our DFT code (8 atoms): 20 s on 8 vCPUs (AMD EPYC).", "r²SCAN relaxations from several starts, without symmetry, in our DFT code, 5 runs (64 to 65 atoms): 272 to 3,577 s each on 16 vCPUs (AMD EPYC, AMD EPYC 9755, Intel Xeon, Intel Xeon 6975P-C).", "r²SCAN relaxation in our DFT code, 5 runs (192 to 193 atoms): 266 to 826 s each on 16 vCPUs (AMD EPYC, Intel Xeon, Intel Xeon 6975P-C).", "r²SCAN search for lower electronic states in our DFT code, 4 runs (64 to 65 atoms): 575 to 884 s each on 16 vCPUs (AMD EPYC, AMD EPYC 9755, Intel Xeon, Intel Xeon 6975P-C).", "PBEsol stresses of the perfect crystal, for its volume, in our DFT code (8 atoms): 35 s on 8 vCPUs (AMD EPYC).", "PBEsol search for lower electronic states in our DFT code, 4 runs (64 to 65 atoms): 177 to 579 s each on 16 vCPUs (AMD EPYC, Intel Xeon).", "RPBE stresses of the perfect crystal, for its volume, in our DFT code (8 atoms): 35 s on 8 vCPUs (AMD EPYC).", "RPBE search for lower electronic states in our DFT code, 4 runs (64 to 65 atoms): 184 to 370 s each on 16 vCPUs (AMD EPYC, Intel Xeon 6975P-C).", "r²SCAN residual resistivity in our DFT code, 10 runs (64 to 193 atoms): 190 to 1,386 s each on 16 vCPUs (AMD EPYC, AMD EPYC 9R45, Intel Xeon 6975P-C, Intel Xeon Platinum 8488C).", "PBEsol residual resistivity in our DFT code, 4 runs (192 to 193 atoms): 363 to 690 s each on 16 vCPUs (AMD EPYC, Intel Xeon, Intel Xeon 6975P-C).", "RPBE residual resistivity in our DFT code, 4 runs (192 to 193 atoms): 398 to 1,450 s each on 16 vCPUs (AMD EPYC, Intel Xeon, Intel Xeon 6975P-C).", "LAK stresses of the perfect crystal, for its volume, in our DFT code (8 atoms): 43 s on 8 vCPUs (AMD EPYC).", "LAK residual resistivity in our DFT code, 4 runs (192 to 193 atoms): 377 to 1,029 s each on 16 vCPUs (AMD EPYC, AMD EPYC 9755, Intel Xeon 6975P-C).", "r²SCAN single point on the perfect supercell in our DFT code, 2 runs (64 to 192 atoms): 17 to 35 s each on 16 vCPUs (AMD EPYC).", "PBEsol single point on the perfect supercell in our DFT code (192 atoms): 50 s on 16 vCPUs (AMD EPYC).", "RPBE single point on the perfect supercell in our DFT code (192 atoms): 30 s on 16 vCPUs (AMD EPYC).", "r²SCAN stresses of the perfect crystal, for its volume, in our DFT code (8 atoms): 40 s on 8 vCPUs (AMD EPYC).", "r²SCAN relaxation in our DFT code, in which at least one calculation stopped for want of memory: 899 s on 16 vCPUs (AMD EPYC).", "r²SCAN relaxation in our DFT code (192 atoms): 31 s on one H100."]}